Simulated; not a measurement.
{"formula": "TiNbB4", "space_group": "Immm", "property": "orbital make-up of the electronic states", "method": {"name": "r²SCAN, with Löwdin's projections of the states", "program": "our DFT code", "known_error": "In our tests on 61 crystals, our DFT code and VASP agreed within 0.05 eV on a centre and 1 point on a share nine times in ten, but another choice of orbitals often changes a share by 10 to 60% of itself, and typically moves a centre by 0.1 eV, or by 0.3 for an early metal's d and 0.7 for a metal's p."}, "notes": ["Our DFT code projects the states on free atoms' orbitals, made orthogonal by Löwdin's method, and our own script averages over energy, so counts and shares are approximate.", "A shell's centre is the mean energy of the middle 80% of its filled states, over all its element's atoms, and its marks are the means around their 10% and 90% points. Its count includes its share of the bonds, so a formally empty shell has one too.", "Energies are from the Fermi level, and states are counted down to −17 eV. A shell may have gaps between its marks, so its centre is a mean and needn't be a level. Weight in a distant band can pull a mark far out, and the centre too.", "Densities of states are of both spins, and are converged to about 5%, except beside narrow peaks and in dips. Those at the Fermi level are averaged over about 0.1 eV, so beside a steep edge they take in its tail.", "The rest of the states lies in shells that aren't named, such as most elements' outer s, or in no orbital, as between the atoms. Most metals' empty p shells aren't projected on, so their neighbours' counts and shares take in part of that weight."], "values": {"filled_shells": {"Ti 3d": {"electrons_per_atom": 2.9, "centre_eV": -3.54, "lower_mark_eV": -8.4, "upper_mark_eV": -0.7}, "Nb 4d": {"electrons_per_atom": 4.1, "centre_eV": -4.56, "lower_mark_eV": -10.0, "upper_mark_eV": -1.1}, "B 2p": {"electrons_per_atom": 2.5, "centre_eV": -5.87, "lower_mark_eV": -10.5, "upper_mark_eV": -3.2}}, "states_at_the_fermi_level_per_eV_per_atom": 0.24, "mean_states_per_eV_per_atom_in_ranges_from_the_fermi_level": {"−1.5 to 0 eV": 0.14, "−0.3 to 0 eV": 0.22, "0 to 0.3 eV": 0.26, "0 to 1.5 eV": 0.41}, "shares_at_the_fermi_level_percent": {"Ti 3d": 41, "Nb 4d": 39, "B 2p": 18, "the rest": 2}, "states_at_the_fermi_level_per_eV_per_atom_of_its_element": {"Ti 3d": 0.58, "Nb 4d": 0.55, "B 2p": 0.065}}, "structure": {"cell": {"a": 3.068, "b": 5.312, "c": 6.541}, "sites": [["Ti", "2a", 0, 0, 0], ["Nb", "2c", 0.5, 0.5, 0], ["B", "8l", 0, 0.3336, 0.2523]], "relaxed_in": "r²SCAN", "starting_structure": "a calculated one from the Alexandria database"}, "ground_state": {"method": "r²SCAN", "program": "our DFT code", "energy_above_hull_meV_per_atom": 0, "magnetic_order": "none"}, "notes_on_the_results": {"notes": ["Within 1.5 eV of the Fermi level the density of states, per eV and atom and averaged over about 0.1 eV, is highest (0.55) at the upper end of that range. Within 1.5 eV of the Fermi level it is lowest (0.060) at −1.20 eV."]}, "run_times": {"this_property": ["Our DFT code, r²SCAN single point with density of states (6 atoms, 13×13×13 k-mesh, 25×25×25 k-mesh for the density of states): 20 s on 16 vCPUs (AMD EPYC)."]}}